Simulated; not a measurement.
{"formula": "Ba3S4I2", "space_group": "C2/c", "property": "electric field gradients and quadrupole couplings", "method": {"name": "r²SCAN+rVV10", "program": "dft", "known_error": "In our tests on 74 crystals, 83 quadrupole couplings of various elements lay typically 10% from the measured ones, and within 25% four times in five, though small ones can be far off."}, "notes": ["The gradients are for atoms at rest. Vzz is the tensor's principal value of largest size. A coupling is the size of eQVzz/h, for the isotope's tabulated quadrupole moment Q (Stone, IAEA, INDC(NDS)-0833, 2021). A site's number counts its element's sites in the structure's order.", "Spin–orbit coupling is left out, which can move the gradients at and beside I. In our tests it moved some heavy elements' by next to nothing, and Bi's in Bi₂Se₃ by over half.", "The remaining notes are on the crystal's structure and ground state.", "The gap in r²SCAN+rVV10 is typically 20 to 30% too narrow, by our tests."], "values": {"sites": {"Ba1": {"Vzz_1e21_V_per_m2": 6.44, "asymmetry": 0.8, "isotope": "137Ba", "quadrupole_coupling_size_MHz": 36.7, "highest_NQR_line_MHz": 20.2}, "Ba2": {"Vzz_1e21_V_per_m2": 6.45, "asymmetry": 0.5, "isotope": "137Ba", "quadrupole_coupling_size_MHz": 36.8, "highest_NQR_line_MHz": 19.2}, "S1": {"Vzz_1e21_V_per_m2": 26.1, "asymmetry": 0.09, "isotope": "33S", "quadrupole_coupling_size_MHz": 43.7, "highest_NQR_line_MHz": 21.9}, "S2": {"Vzz_1e21_V_per_m2": 27.2, "asymmetry": 0.13, "isotope": "33S", "quadrupole_coupling_size_MHz": 45.7, "highest_NQR_line_MHz": 22.9}, "I": {"Vzz_1e21_V_per_m2": -5.44, "asymmetry": 0.23, "Vzz_axis": "at 37° to its shortest bond (to Ba)", "isotope": "127I", "quadrupole_coupling_size_MHz": 90.4, "highest_NQR_line_MHz": 26.8}}}, "structure": {"cell": {"a": 14.568, "b": 10.126, "c": 8.216, "beta": 101.91}, "sites": [["Ba", "4e", 0, 0.1776, 0.25], ["Ba", "8f", 0.1725, 0.4114, 0.7408], ["S", "8f", 0.0335, 0.4078, 0.9959], ["S", "8f", 0.2014, 0.2901, 0.4001], ["I", "8f", 0.1328, 0.0983, 0.9239]], "relaxed_in": "r²SCAN+rVV10", "starting_structure": "a calculated one from the Open Quantum Materials Database"}, "ground_state": {"method": "r²SCAN+rVV10", "program": "dft", "energy_above_hull_meV_per_atom": 0, "magnetic_order": "none"}, "notes_on_the_results": {"notes": ["By Löwdin's projections, I's p orbital along the axis of Vzz holds 1.80 electrons, and the two across it 1.77 each on average. These counts move charge from anions to cations, so they compare only between sites with like neighbours, and to about 0.03 electron. In our tests an imbalance of under 0.2 electron followed the gradient poorly."]}, "run_times": {"this_property": ["r²SCAN+rVV10 single point with electric field gradients (18 atoms, 72 k-points): 14 s on 16 vCPUs (AMD EPYC).", "r²SCAN+rVV10 single point (18 atoms, 72 k-points): 24 s on 16 vCPUs (AMD EPYC).", "Together these used 10 vCPU-minutes."]}}